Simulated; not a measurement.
{"formula": "EuNiGe2", "space_group": "Cmcm", "property": "magnetic moments under pressure", "method": {"name": "r²SCAN, from cells of slightly less and more volume with the shape and atoms relaxed, at 0 K", "program": "dft", "known_error": "In our tests of r²SCAN on three strongly magnetic metals, the net moment's fall with pressure was within 12% of the measured one in two of them, but three times too small in YFe₂, and in 29 crystals whose d ln m/d ln V was 1 or more, another meta-GGA found no magnetic order in half, and typically differed by a factor of two in the rest."}, "notes": ["The remaining notes are on the crystal's structure and ground state.", "r²SCAN puts Eu's filled 4f levels too high, which narrows the gap of a compound of divalent Eu or closes it, and its volume can be 5% too small. It also binds trivalent Eu too weakly, by about 0.6 eV for each Eu atom beyond its usual error, in our test against measurement.", "r²SCAN can choose the wrong magnetic order in a metal."], "values": {"log_moment_slope_with_log_volume": 0.06, "hydrostatic_bulk_modulus_GPa": 86.5}, "structure": {"cell": {"a": 4.279, "b": 16.82, "c": 4.162}, "sites": [["Eu", "4c", 0, 0.1082, 0.25], ["Ni", "4c", 0, 0.318, 0.25], ["Ge", "4c", 0, 0.4564, 0.25], ["Ge", "4c", 0, 0.75, 0.25]], "relaxed_in": "r²SCAN", "starting_structure": "a calculated one from the Materials Project"}, "ground_state": {"method": "r²SCAN", "program": "dft", "energy_above_hull_meV_per_atom": 0, "magnetic_order": "antiferromagnetic"}, "notes_on_the_results": {"notes": ["With 2% less and more volume (steps of 0.02 in ln V), and the shape and atoms relaxed, in the same magnetic order, the pressure changes by +1.81 and −1.65 GPa, which is a bulk modulus of 86.5 GPa. Each 1% of volume changes a by 0.44%, b by 0.27% and c by 0.29%.", "The integral of the spin density's size, which is 1.77 μB per atom, changes by −0.11% when squeezed and by +0.11% when stretched, so d ln m/d ln V is 0.06."]}, "run_times": {"this_property": ["r²SCAN relaxation in a fixed cell, 9 runs (16 atoms, 288 k-points, spin-polarised): from 92 s (3 steps) to 3.0 min (4 steps) on 16 vCPUs (AMD EPYC), summing to 21 min."]}}